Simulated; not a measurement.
{"formula": "BiGeSbO6", "space_group": "P-31c", "property": "effective masses", "method": {"name": "r²SCAN without spin–orbit coupling or phonons, as the bare bands' conductivity masses, averaged over each edge's carriers at 300 K", "program": "The DFT code and BoltzTraP2 26.3.1", "known_error": "Without spin–orbit coupling, masses in compounds of Tl, Pb, Bi, Po or At can be far off, and in our tests on two lead chalcogenides were about four times the measured ones or more."}, "notes": ["A carrier's mass is the harmonic mean over directions.", "The distance to the next band is the least at one k-point, among the states within 0.1 eV of the edge.", "Spin–orbit coupling on its heavy atoms can change the masses markedly.", "Coordinates of k are in the reciprocal axes of the conventional cell.", "The remaining notes are on the crystal's structure and ground state.", "With spin–orbit coupling a gap in r²SCAN is usually too narrow, so it needn't be nearer the real one than the gap without."], "structure": {"cell": {"a": 5.139, "c": 10.026}, "sites": [["Bi", "2b", 0, 0, 0], ["Ge", "2c", "1/3", "2/3", 0.25], ["Sb", "2d", "2/3", "1/3", 0.25], ["O", "12i", 0.0121, 0.378, 0.1433]], "relaxed_in": "r²SCAN", "starting_structure": "a calculated one from the Alexandria database"}, "values": {"electron_mass_mₑ": 0.44, "electron_masses_by_direction_mₑ": {"in the ab plane": 0.37, "along c": 0.71}, "electron_density_of_states_mass_mₑ": 0.45, "effective_density_of_conduction_states_at_300_K_per_cm3": 7.6e+18, "conduction_bottom_at": "Γ", "distance_to_the_next_conduction_band_eV": 0.94, "hole_mass_mₑ": 0.66, "hole_masses_by_direction_mₑ": {"in the ab plane": 0.8, "along c": 0.49}, "hole_density_of_states_mass_mₑ": 1.0, "effective_density_of_valence_states_at_300_K_per_cm3": 2.6e+19, "valence_top_at": "near k = (0.33, 0.33, 0.35)", "distance_to_the_next_valence_band_eV": 1.12}, "ground_state": {"method": "r²SCAN", "program": "dft", "energy_above_hull_meV_per_atom": 3, "magnetic_order": "none"}, "notes_on_the_results": {"notes": ["The remaining notes are on the crystal's structure and ground state.", "Without spin–orbit coupling, a wide gap in r²SCAN of an oxide of Bi is typically within about 10% of the measured edge of absorption."]}, "run_times": {"this_property": ["r²SCAN single point with band energies, 2 runs (18 atoms, 48 k-points): 10 s (bands at 1 k-point) and 11 s (bands at 35 k-points) on 4 vCPUs (AMD EPYC).", "r²SCAN single point with band energies, 4 runs (18 atoms, 48 k-points): from 15 s (bands at 201 k-points) to 18 s (bands at 320 k-points) on 16 vCPUs (AMD EPYC), summing to 68 s.", "BoltzTraP2, band interpolation and Boltzmann transport (18 atoms, 3 bands, 404 irreducible k-points): 5 s on 4 vCPUs (AMD EPYC).", "Together these used 20 vCPU-minutes."]}}